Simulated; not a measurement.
{"formula": "W3BC", "space_group": "Cmcm", "property": "relaxed structure and formation energy", "method": {"name": "r²SCAN", "program": "our DFT code", "known_error": "On alloys and other crystals with few anions or none in our tests, it missed measured formation enthalpies by 0.05 eV per atom and volumes by 1.5% on average. Its competing phases and elements may have used any of our builds. Put on one zero, their energies agreed within 0.13 meV per atom in nine of ten, but about one magnetic run in fifty ended in another state."}, "notes": ["A learned potential took the relaxation's first steps, and DFT finished it. No distortion of lower symmetry was looked for, except any that an order of spins or orbitals brings, so the crystal may be unstable against one.", "The values with spin–orbit coupling rest on a further run, with no atom moved. All the others leave it out. In our tests on six compounds, our DFT code and VASP differed by 0.01 eV per atom on average in the coupling's effect on the formation energy.", "The hull is built from a list of measured and predicted phases of these elements, in the same method. Most of those were relaxed by a learned potential and then loosely by DFT, which in a few left the potential's cell as it was.", "In our tests the cohesive energies of 22 transition metals missed by 0.4 eV per atom on average, and a compound carries its elements' errors in proportion.", "The states at the Fermi level are averaged over about 0.1 eV.", "A label such as W1 counts that element's sites, in the structure's order.", "The formation energy is relative to bcc W, α-rhombohedral B and graphite.", "Our list of phases has no other structure of this formula, so none was compared."], "structure": {"cell": {"a": 3.09, "b": 9.972, "c": 7.555}, "sites": [["W", "4c", 0, 0.0893, 0.25], ["W", "8f", 0, 0.357, 0.0651], ["B", "4c", 0, 0.7469, 0.25], ["C", "4a", 0, 0, 0]], "relaxed_in": "r²SCAN", "before_relaxation": {"source": "a calculated one from the Open Quantum Materials Database", "space_group": "Cmcm", "cell": {"a": 3.107, "b": 10.006, "c": 7.618}, "sites": [["W", "4c", 0, 0.0892, 0.25], ["W", "8f", 0, 0.3574, 0.0658], ["B", "4c", 0, 0.7471, 0.25], ["C", "4a", 0, 0, 0]]}}, "values": {"formation_energy_eV_per_atom": -0.147, "energy_above_hull_meV_per_atom": 83, "cohesive_energy_eV_per_atom": 7.69, "band_gap_eV": 0.0, "states_at_fermi_level_per_eV_per_atom": 0.37, "unenhanced_sommerfeld_coefficient_mJ_per_K2_per_mol_of_atoms": 0.88, "density_g_per_cm3": 16.39, "volume_Å3_per_atom": 11.64, "magnetic_order": "none", "formation_energy_with_spin_orbit_eV_per_atom": -0.123, "band_gap_with_spin_orbit_eV": 0.0, "states_at_fermi_level_with_spin_orbit_per_eV_per_atom": 0.38, "dimensions_of_bonding": 3, "is_polar": false, "nearest_neighbours_Å": {"W–C": 2.09, "W–B": 2.2}, "neighbours": {"W1": "2 C at 2.09 Å, 2 B at 2.20 Å and 12 W at 2.89 to 3.12 Å", "W2": "2 C at 2.16 Å, 3 B (2 at 2.35 and 1 at 2.60 Å) and 11 W at 2.79 to 3.12 Å", "B": "8 W (2 at 2.20, 4 at 2.35 and 2 at 2.60 Å)", "C": "6 W (2 at 2.09 and 4 at 2.16 Å)"}, "lowest_mixture_of_other_formulas": [{"formula": "W2B", "space_group": "I4/mcm", "share_of_atoms": 0.6, "formation_energy_eV_per_atom": -0.266, "structure_is_from": "the Materials Project"}, {"formula": "WC", "space_group": "P-6m2", "share_of_atoms": 0.4, "formation_energy_eV_per_atom": -0.177, "structure_is_from": "the Materials Project"}], "energy_above_that_mixture_meV_per_atom": 83}, "notes_on_the_results": {"notes": ["No lower state came from starting with parallel spins."]}, "run_times": {"relaxation_and_ground_state": ["The learned potential PET-MAD, first guess at the structure, which DFT may not use (10 atoms): 11 s on 4 vCPUs (Intel Xeon).", "Our DFT code, r²SCAN single point, 5 runs (10 atoms): from 11 s (288 k-points, light settings) to 24 s (800 k-points) on 4 vCPUs (Intel Xeon), summing to 88 s.", "Our DFT code, r²SCAN relaxation, 2 runs (10 atoms): 6 s (320 k-points, 6 steps) and 8 s (800 k-points, 4 steps) on 16 vCPUs (AMD EPYC).", "Our DFT code, r²SCAN single point with band energies (10 atoms, 432 k-points, bands at 318 k-points): 9 s on 16 vCPUs (Intel Xeon).", "Our DFT code, r²SCAN single point with density of states (10 atoms, 192 k-points, 1,536-point k-mesh for the density of states): 11 s on 16 vCPUs (Intel Xeon).", "Our DFT code, r²SCAN+SOC single point with density of states (10 atoms, 192 k-points, 1,536-point k-mesh for the density of states): 20 s on 16 vCPUs (AMD EPYC).", "Together these used 21 vCPU-minutes."]}}